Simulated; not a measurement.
{"property": "capture of carriers at a defect's level", "host": "crystalline InGaZnO₄, with Ga and Zn ordered in rows", "formula": "InGaZnO4", "space_group": "P2/m", "defect": "Al on a site of Ga next to an interstitial O", "symbol": "Al_Ga–O_i", "level": "(+1/0)", "series": ["Capture at the levels of Al_Ga–O_i in crystalline InGaZnO₄, with Ga and Zn ordered in rows", "Capture at the (+1/0) level of Al_Ga in crystalline InGaZnO₄, with Ga and Zn ordered in rows, alone and with a neighbouring defect", "Capture at the (+1/0) level of O_i in crystalline InGaZnO₄, with Ga and Zn ordered in rows, alone and with a neighbouring defect"], "method": "Every value is calculated by DFT, and not measured, in our plane-wave PAW DFT code. Each is under its method's name: the screened hybrid HSE06; DD-r²SCAN, which is r²SCAN with a share of 1/ε∞ = 0.247 of unscreened exact exchange; the middle-range hybrid HISS; or plain r²SCAN, whose gap is too narrow. The cell has 168 sites, on r²SCAN's lattice, with one mean-value k-point and smooth cutoffs centred on 510 eV (HSE06 and HISS) and 540 eV (DD-r²SCAN and r²SCAN). Each charge's start came from a search of many sites, shapes and spins in r²SCAN and HSE06, on an earlier build. HSE06 relaxed those starts. To find two states that a downhill path joins, one charge's structure is then given the other charge and relaxed. Each method relaxed both states at those spins, and followed each along the line through the minima, with closed shells kept unpolarised. Lower electronic states were searched for at both minima's structures, and not at the other points. The points take a looser SCF tolerance than the default, which moved a test's energy by under 0.2 meV. Where the carrier leaves its orbital on the defect, the difference of the two curves is extended as a straight line. Levels have Kumagai and Oba's correction (Phys. Rev. B 89, 195205), and count from that method's own band edges. The ions beyond the cell are added, as a second vibration that a point charge displaces, to the relaxation energies, Huang–Rhys factors, light, barriers and cross-sections. Cross-sections follow Alkauskas, Yan and Van de Walle (Phys. Rev. B 90, 075202), on each method's anharmonic curves. All take HSE06's electron–phonon coupling with the bands within 26 meV of the edge, uncorrected for the cell's charge, and a point charge's Sommerfeld factor at HSE06's harmonic mean mass. That analysis is by our own code. There is no spin–orbit coupling, dispersion term, vibrational entropy or narrowing of the gap by vibrations.", "lab_check": {"result": "This kind missed most of the marks that were set before it was compared with measurements. Only its levels passed. The figures are HSE06's, mostly for Si, Ge and GaN, and no gate oxide or silicon nitride was checked.", "levels": "Passed in HSE06 and DD-r²SCAN, and missed in the other two. 55 of 57 were found, and missed by 0.13 eV on average (10% of the gap), and by up to 0.67. DD-r²SCAN's missed by 0.13, HISS's by 0.18 and r²SCAN's by 0.28. Differences within a host missed by 0.14 eV, which is 90% of their mean size, though those over 0.2 eV had the right sign in 93% of pairs. The only three in oxides (Ga₂O₃ and ZnO) were all about 0.4 eV too shallow (34 to 71% of their depth). HSE06's gaps of GaN and AlN are 8% too narrow, and the other hybrids' 5 to 16% too wide. Oxides' gaps may be further off.", "relaxation_energies": "Missed. 20 were too large by 0.17 eV on average (53% of the measured mean), as an offset and not a factor, and the other hybrids' were larger still. In GaN about 0.07 eV of that comes from how the measured ones are defined. Changes within a host were good to 28%, and those over 0.1 eV had the right sign in 96% of pairs. Ten phonon energies were 37% too low, largely as they leave out the ions beyond the cell.", "light": "Missed. All 16 energies were too low, by 0.45 eV on average (17%; DD-r²SCAN's missed by 12% and HISS's by 11%) and by up to 1.3 in ZnO, though changes over 0.2 eV within a host all had the right sign. Ten widths in GaN were within 11% on average, but their order was unreliable.", "cross_sections": "Missed badly. 30 of 44 got a value. The 16 that release under three times their relaxation energy were off by a median factor of 10, and by up to 10⁵. The other 14 were off by a median factor of about 6,000, and by up to 10¹⁰ or more, nearly all too low, as were all 7 at attractive centres.", "barriers": "Missed. The cross-sections' own had a value for only 11, which missed by 0.02 eV on average, or as much as their size. Of the 16 classical barriers on the curves, 8 were under 0.1 eV, and the rest were 0.12 to 2.3 eV. So a high barrier or a small cross-section here doesn't show that the real capture is slow."}, "known_error": "A random sample, of 69 levels of 25 defects, was repeated in HSE06 in a cell about twice as large, at one k-point. In gaps over 2 eV the levels moved by 0.3% of the gap on average, the relaxation energies by 1.5% of their mean and the barriers by 5% of theirs. In narrower gaps those were 1.3%, 7% and 27%, the last mostly in a few cases. Cross-sections typically moved under twofold, but at worst by over 10⁵ (in Ge). By the later, fuller set of those repeats, about one in nine distances between the minima, and one in seven Huang–Rhys factors, moved by 10% or more. Searching 26 crossings in all coordinates changed their barriers by about 20% of their mean, and lowered 5 by over 0.1 eV. In a small cell, VASP's HSE06 repeated 172 sums of the two relaxation energies to 0.3% of their mean in the wider gaps, and to 0.5% in the narrower. In one more it ended in another electronic state, and was 55% higher. A barrier that rests on an extended curve is rough. Searching 61 defects again, with three times the random moves, found a lower state at 7 of their 183 stable charges (4%).", "definitions": "Q is the mass-weighted distance along the straight line from the higher charge's minimum (x = 0) to the lower's (x = 1). A charge's relaxation energy is its energy at the other's structure above its own minimum. Its phonon energy is from the cell's curvature along Q about that minimum, and its Huang–Rhys factor counts the phonons in its relaxation. A barrier on the curves is the least classical energy at which the two states meet, with the carrier at its band's edge. Tunnelling or a crossing off the line can make a real activation energy far lower, and a repulsive centre's field adds to it. Marcus's is (released − λ)²/4λ, for the mean relaxation energy λ, where the two are within twofold. A capture is inverted if it releases more than the final charge's relaxation energy. Light's energies are vertical ones, between the level and that band's edge. They're given where they lie in the gap and both charges keep the carrier on the defect, and don't show that it glows. A width is at half height, for a Gaussian. It takes one vibration along the line for all those in the cell, and so is narrower than they would give wherever soft and stiff ones both take part. A cross-section is for direct capture by many phonons alone, into one final structure, and is the coefficient over √(3kT/m), with the density-of-states mass. It leaves out capture through excited or hydrogen-like states, other vibrations, Auger capture and light, so a real one can be far larger. The carrier is taken to be in its band, though many oxides trap holes by themselves. A host's atom between the sites, with an empty site beside it, has sometimes just swung aside by about 1 Å, with its bonds whole. A small v is a vacancy.", "notes_with_values_in_HSE06_unless_they_name_another_method": ["Some of these results are doubtful; see the notes after them."], "band_gap_eV": {"HSE06": 3.02, "DD-r²SCAN": 4.08, "HISS": 4.04, "r²SCAN": 1.79}, "level_above_valence_band_eV": {"HSE06": 0.74, "DD-r²SCAN": 1.27, "HISS": 1.19, "r²SCAN": -0.14}, "distance_between_the_minima_u½Å": {"HSE06": 3.03, "DD-r²SCAN": 3.07, "HISS": 3.16, "r²SCAN": 2.54}, "longest_move_of_an_atom_Å": {"HSE06": 0.14, "DD-r²SCAN": 0.14, "HISS": 0.14, "r²SCAN": 0.12}, "part_of_each_relaxation_energy_from_ions_beyond_the_cell_eV": 0.26, "states": [{"charge": 1, "net_spin_μB": 1, "structure_in_HSE06": "One Al lies 0.43 Å from a 5-fold site of Ga, with 5 O at 1.81 to 1.95 Å. One O lies 0.72 Å from a 4-fold site of O, with 1 O at 1.30 Å and 2 In at 2.27 to 2.28 Å. Those two atoms are 2.53 Å apart. Of the host's other atoms, these have drawn apart: O–In from 2.21 to 3.01 Å.", "relaxation_is_a_rough_one_from_an_extended_curve_in": "HSE06, DD-r²SCAN and r²SCAN", "relaxation_energy_eV": {"HSE06": 1.19, "DD-r²SCAN": 1.34, "HISS": 1.43, "r²SCAN": 0.8}, "phonon_energy_meV": {"HSE06": 31, "DD-r²SCAN": 32, "HISS": 33, "r²SCAN": 22}, "Huang_Rhys_factor": {"HSE06": 34.0, "DD-r²SCAN": 37.0, "HISS": 39.0, "r²SCAN": 28.0}}, {"charge": 0, "net_spin_μB": 0, "structure_in_HSE06": "One Al lies 0.32 Å from a 5-fold site of Ga, with 5 O at 1.83 to 1.90 Å. One O lies 0.76 Å from a 4-fold site of O, with 1 O at 1.42 Å, 1 Al at 1.83 Å and 1 In at 2.19 Å. Those two atoms are 1.83 Å apart.", "relaxation_energy_eV": {"HSE06": 1.51, "DD-r²SCAN": 1.59, "HISS": 1.67, "r²SCAN": 1.11}, "phonon_energy_meV": {"HSE06": 34, "DD-r²SCAN": 35, "HISS": 35, "r²SCAN": 33}, "Huang_Rhys_factor": {"HSE06": 40.0, "DD-r²SCAN": 42.0, "HISS": 44.0, "r²SCAN": 29.0}}], "electron_capture": {"reaction": "Al_Ga–O_i(+1) + e⁻ → Al_Ga–O_i(0)", "centre": "attractive", "energy_released_eV": {"HSE06": 2.28, "DD-r²SCAN": 2.82, "HISS": 2.85, "r²SCAN": 1.93}, "barrier_rests_on_an_extended_curve_in": "r²SCAN", "barrier_on_the_curves_eV": {"HSE06": 0.09}, "Marcus's_barrier_eV": {"HSE06": 0.16, "DD-r²SCAN": 0.31, "HISS": 0.27, "r²SCAN": 0.25}, "emitted_light_eV": {"HSE06": 0.77, "DD-r²SCAN": 1.23, "HISS": 1.18, "r²SCAN": 0.82}, "its_width_at_0_K_eV": {"HSE06": 0.59, "DD-r²SCAN": 0.6, "HISS": 0.61, "r²SCAN": 0.58}, "doubts_on_the_cross_section": "The coupling along the line is very weak, as it is where symmetry forbids it, so other vibrations, or a band just past the edge, may carry the capture. An attractive centre often captures much faster through its hydrogen-like states.", "direct_multiphonon_cross_section_at_300_K_cm²": {"HSE06": 2.4e-22, "DD-r²SCAN": 1.2e-23, "HISS": 1.9e-23, "r²SCAN": 1.6e-22}, "its_range_among_the_hybrids_in_decades": 1.3, "in_HSE06": {"coupling_eV_per_u½Å": 0.0, "coupling_taken_at": "Al_Ga–O_i(+1)", "Sommerfeld_factor_at_300_K": 6.9, "coefficient_at_300_K_cm³_per_s": 5.6e-15, "cross_section_cm²": {"150 K": 1.7e-22, "450 K": 3.1e-22}, "its_activation_energy_near_300_K_eV": 0.02}}, "hole_capture": {"reaction": "Al_Ga–O_i(0) + h⁺ → Al_Ga–O_i(+1)", "centre": "neutral", "energy_released_eV": {"HSE06": 0.74, "DD-r²SCAN": 1.27, "HISS": 1.19, "r²SCAN": -0.14}, "barrier_rests_on_an_extended_curve_in": "HSE06, DD-r²SCAN and r²SCAN", "barrier_on_the_curves_eV": {"HSE06": 0.05, "DD-r²SCAN": 0.0, "HISS": 0.01}, "Marcus's_barrier_eV": {"HSE06": 0.07, "DD-r²SCAN": 0.01, "HISS": 0.02, "r²SCAN": 0.32}, "absorbed_light_that_frees_the_carrier_eV": {"HSE06": 2.25, "DD-r²SCAN": 2.86, "HISS": 2.86, "r²SCAN": 0.97}, "direct_multiphonon_cross_section_at_300_K_cm²": {"HSE06": 1.6e-16, "DD-r²SCAN": 1.1e-15, "HISS": 7.5e-16, "r²SCAN": 7.6e-21}, "its_range_among_the_hybrids_in_decades": 0.8, "in_HSE06": {"coupling_eV_per_u½Å": 0.006, "coupling_taken_at": "Al_Ga–O_i(+1)", "Sommerfeld_factor_at_300_K": 1.0, "coefficient_at_300_K_cm³_per_s": 1.3e-09, "cross_section_cm²": {"150 K": 1.4e-16, "450 K": 1.8e-16}, "its_activation_energy_near_300_K_eV": 0.01}}, "agreement_between_methods": {"the_level_lies": {"in the gap's lower half": "HSE06, DD-r²SCAN and HISS", "outside the gap": "r²SCAN"}, "the_lower_barrier_on_the_curves_is": {"neither, within 0.05 eV or both too high": "HSE06", "the hole's": "DD-r²SCAN and HISS", "the electron's": "r²SCAN"}, "the_electron's_capture_is": {"inverted": "HSE06, DD-r²SCAN, HISS and r²SCAN"}, "the_hole's_capture_is": {"not inverted": "HSE06, DD-r²SCAN, HISS and r²SCAN"}, "range_of_λ_among_the_hybrids_as_percent_of_its_mean": 14}, "atoms_in_HSE06": {"orbital_that_takes_the_carrier": "By Löwdin's projections at x = 0.5 and one k-point, which can make like atoms differ, it has 42% on O2 (mostly p) and 35% on O1 (mostly p), and 1% on the half of the atoms that is furthest from the defect.", "bonds_and_near_distances_that_change_most_Å_from_+1_to_0": ["In3–O2 2.363 → 2.187", "In2–O1 2.275 → 2.110", "In1–O1 2.271 → 2.109", "O2–O1 1.297 → 1.418", "O2–Al1 1.952 → 1.832", "O6–Al1 1.838 → 1.897"], "columns": "atom | place at x = 0, in Å from the defect's middle | move to x = 1, in Å | moments at x = 0 and 1, in μB | Bader charges likewise", "nearest_atoms": ["O1 | 0.35 0.20 -1.20 | -0.02 -0.01 -0.09 | 0.41 0.00 | -0.42 -0.71", "Al1 | -0.35 -0.20 1.20 | -0.02 -0.01 -0.13 | 0.01 0.00 | 2.57 2.58", "O2 | -0.69 -0.40 -0.71 | -0.10 -0.06 0.01 | 0.46 0.00 | -0.46 -0.81", "O3 | -1.91 -1.10 1.26 | -0.04 -0.02 0.01 | 0.01 0.00 | -1.45 -1.44", "O4 | -0.34 1.60 1.04 | 0.00 0.02 0.00 | 0.00 0.00 | -1.47 -1.46", "O5 | 1.22 -1.10 1.03 | 0.02 0.00 0.00 | 0.00 0.00 | -1.47 -1.46", "O6 | -0.33 -0.19 3.04 | -0.01 0.00 -0.07 | 0.00 0.00 | -1.46 -1.45", "In1 | 1.53 -1.14 -2.60 | -0.04 0.03 0.12 | 0.01 0.00 | 1.98 1.99", "In2 | -0.23 1.91 -2.59 | 0.00 -0.05 0.13 | 0.01 0.00 | 1.98 1.99", "O7 | 1.45 0.84 -3.50 | 0.03 0.02 -0.01 | 0.00 0.00 | -1.32 -1.33", "O8 | 3.02 -0.19 -1.35 | 0.06 0.03 0.02 | 0.03 0.00 | -1.29 -1.31", "O9 | 1.33 2.71 -1.34 | 0.05 0.04 0.03 | 0.03 0.00 | -1.29 -1.31", "In3 | -2.05 -1.19 -2.48 | 0.04 0.03 0.11 | 0.00 0.00 | 1.98 1.99"]}, "curves_in_HSE06": {"columns": "x | Q in u½Å | the cell's energy in eV above its own minimum, of Al_Ga–O_i(+1) | of Al_Ga–O_i(0). Brackets mark a point that the curve leaves out, as one charge's electrons are changing their state there or before it, and a dash one that wasn't obtained.", "points": ["-1.48 | -4.47 | 2.612 | (6.381)", "-1.10 | -3.33 | 1.410 | (4.963)", "-0.73 | -2.22 | 0.609 | 3.605", "-0.37 | -1.12 | 0.150 | 2.305", "0.00 | 0.00 | 0.000 | 1.245", "0.25 | 0.76 | 0.065 | 0.706", "0.50 | 1.52 | 0.253 | 0.317", "0.75 | 2.27 | 0.538 | 0.080", "1.00 | 3.03 | (0.817) | 0.000", "1.33 | 4.04 | (1.012) | 0.144", "1.67 | 5.08 | – | 0.606", "2.02 | 6.12 | – | 1.407", "2.38 | 7.20 | – | 2.607"]}, "host_crystal": {"primitive_cell_Å": ["6.6346 0.0248 0.0275", "-1.6479 2.8543 0.0000", "1.6985 0.9806 8.6074"], "supercell_matrix": [[-2, -3, 1], [0, 3, -1], [-1, -3, -1]], "nearest_image_Å": 13.2, "means_over_directions_in_r²SCAN": {"optical_permittivity": 4.05, "static_permittivity": 11.9, "mean_longitudinal_optical_phonon_meV": 70}, "masses_of_one_band_and_valley_in_HSE06": {"electron": {"density_of_states": 0.25, "harmonic_mean": 0.25}, "hole": {"density_of_states": 2.1, "harmonic_mean": 1.7}}}, "notes_on_the_results": {"notes_with_values_in_HSE06_unless_they_name_another_method": ["In r²SCAN the level lies outside the gap, so one of the two charges would give up its carrier to a band."]}, "run_times": ["HSE06 relaxation and search for lower electronic states in our DFT code, 3 runs (169 atoms): 28 to 30 s each on one H100.", "HSE06 in our DFT code: both charges' relaxations, the points of both curves, and the searches for lower electronic states (169 atoms): 242 s on one H100.", "HSE06 relaxation of the perfect supercell, and band edges in the primitive cell, in our DFT code (168 atoms): 20 s on one H200.", "HSE06 electron–phonon couplings with the band edges in our DFT code (169 atoms): 128 s on one H100.", "DD-r²SCAN in our DFT code: both charges' relaxations, the points of both curves, and the searches for lower electronic states (169 atoms): 266 s on one H100.", "DD-r²SCAN relaxation of the perfect supercell, and band edges in the primitive cell, in our DFT code (168 atoms): 27 s on one H200.", "HISS in our DFT code: both charges' relaxations, the points of both curves, and the searches for lower electronic states (169 atoms): 271 s on one H100.", "HISS relaxation of the perfect supercell, and band edges in the primitive cell, in our DFT code (168 atoms): 41 s on one H200.", "r²SCAN in our DFT code: both charges' relaxations, the points of both curves, and the searches for lower electronic states (169 atoms): 912 s on 32 vCPUs (Intel Xeon 6975P-C).", "r²SCAN relaxation of the perfect supercell, and band edges in the primitive cell, in our DFT code (168 atoms): 18 s on 32 vCPUs (AMD EPYC)."]}